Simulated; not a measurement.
{"formula": "Y2SiO4Se", "space_group": "Pbcm", "property": "electric field gradients and quadrupole couplings", "method": {"name": "r²SCAN", "program": "dft", "known_error": "In our tests on 74 crystals, 83 quadrupole couplings of various elements lay typically 10% from the measured ones, and within 25% four times in five, though small ones can be far off."}, "notes": ["The gradients are for atoms at rest. Vzz is the tensor's principal value of largest size. A coupling is the size of eQVzz/h, for the isotope's tabulated quadrupole moment Q (Stone, IAEA, INDC(NDS)-0833, 2021). A site's number counts its element's sites in the structure's order.", "The remaining notes are on the crystal's structure and ground state.", "The gap in r²SCAN is typically 20 to 30% too narrow, by our tests."], "caution": "Some of these results are doubtful; see the notes after them.", "values": {"sites": {"Y1": {"Vzz_1e21_V_per_m2": 10.6, "asymmetry": 0.24}, "Y2": {"Vzz_1e21_V_per_m2": 7.1, "asymmetry": 0.51}, "Si": {"Vzz_1e21_V_per_m2": 2.27, "asymmetry": 0.14}, "O1": {"Vzz_1e21_V_per_m2": 4.32, "asymmetry": 0.16, "Vzz_axis": "towards a neighbouring Si", "isotope": "17O", "quadrupole_coupling_size_MHz": 2.67, "highest_NQR_line_MHz": 0.797}, "O2": {"Vzz_1e21_V_per_m2": 3.63, "asymmetry": 0.17, "Vzz_axis": "towards a neighbouring Si", "isotope": "17O", "quadrupole_coupling_size_MHz": 2.25, "highest_NQR_line_MHz": 0.671}, "Se": {"Vzz_1e21_V_per_m2": 4.57, "asymmetry": 0.87}}}, "structure": {"cell": {"a": 6.01, "b": 6.942, "c": 10.796}, "sites": [["Y", "4c", 0.1082, 0.25, 0], ["Y", "4d", 0.3688, 0.5292, 0.25], ["Si", "4c", 0.6128, 0.25, 0], ["O", "8e", 0.2244, 0.5693, 0.0315], ["O", "8e", 0.4467, 0.2396, 0.6201], ["Se", "4d", 0.0751, 0.8738, 0.25]], "relaxed_in": "r²SCAN", "starting_structure": "a calculated one from the Open Quantum Materials Database"}, "ground_state": {"method": "r²SCAN", "program": "dft", "energy_above_hull_meV_per_atom": 0, "magnetic_order": "none"}, "notes_on_the_results": {"notes": ["By Löwdin's projections, O1's p orbital along the axis of Vzz holds 1.63 electrons, and the two across it 1.74 each on average; O2's p orbital along the axis of Vzz holds 1.64 electrons, and the two across it 1.73 each on average. These counts move charge from anions to cations, so they compare only between sites with like neighbours, and to about 0.03 electron. In our tests an imbalance of under 0.2 electron followed the gradient poorly.", "Where the asymmetry is near 1, Vzz's sign and axis say little."]}, "run_times": {"this_property": ["r²SCAN single point with electric field gradients (32 atoms, 90 k-points): 13 s on 16 vCPUs (AMD EPYC).", "r²SCAN single point (32 atoms, 90 k-points): 15 s on 16 vCPUs (AMD EPYC).", "Together these used 7.5 vCPU-minutes."]}}